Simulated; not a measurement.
{"material": "Fm-3m Co(110) on Fd-3m Fe₃O₄(110)", "family": "joints between two conductors", "design": {"substrate": "Fe3O4", "film": "Co Fm-3m", "fit": 1}, "method": "One abrupt interface between two stoichiometric slabs in vacuum, at 0 K, with the film strained to the substrate. Indices are on the axes of each space group's standard setting. Each crystal was relaxed beforehand in r²SCAN+rVV10 in VASP. The learned potential PET-MAD ranked its faces and endings, and with D3 chose the arrangement, and but for magnetic metals and some other magnets set the film's thinning and inner displacements and each slab's far face, which DFT holds as they are. r²SCAN+rVV10 in our DFT code (PAW, 480 eV, dipole correction) relaxed up to 6 Å on each side of the interface, and the same atoms of each slab alone, for up to three pairs of endings. The values are those of the pair with the highest work of separation less the cost of its two cuts, which is the potential's less what the bare slabs gain in DFT.", "check_against_measurements": {"summary": "The works were compared with published values for 30 pairs. The 6 pairs of solid elements, whose values rest on estimated surface energies, were 0.27 J/m² off (root mean square), but the 24 of a metal on a carbide, nitride or boride, mostly measured as liquid drops and then raised by 28% (the median by which the solid metals' calculated surface energies exceed their liquids' measured surface tensions), were 1.3 J/m² too high on average, and their differences hardly beat predicting none (1.15 against 1.26 J/m²). The work functions of 41 faces, nearly all of elements, were 0.31 eV off, and 0.11 eV too low on average. Works between other compounds, and the distance, are unchecked. About a fifth of the library was added after this comparison: most of its magnets, ordered alloys and semimetals, every crystal of over 24 atoms, and those with Pr, Nd or a noble gas.", "properties": {"work of separation": {"bar": "missed, with an error in a change of 1.18 J/m², against a bar of 0.45 and 1.44 for predicting no change", "least_change_taken_as_resolved": "1.45 J/m²"}, "contact potential": {"bar": "missed, with an error in a change of 0.41 eV, against a bar of 0.30 and 0.82 for predicting no change", "least_change_taken_as_resolved": "0.45 eV"}}}, "warnings": ["r²SCAN often makes a magnetic metal's moments too large, as it may Fe₃O₄'s.", "Only one relative direction of the two magnets' spins was tried, with their net moments parallel.", "Nothing tests how far the two crystals would react in time, or whether this interface could be grown. Other faces, endings or oxygen contents can give very different values."], "substrate": {"formula": "Fe3O4", "space_group": "Fd-3m", "lattice_lengths_A": [8.33, 8.33, 8.33], "face": "(110)", "cells_in_the_ending": 1, "outer_planes_before_relaxing": "Fe₂O₄, Fe₄O₄ at 1.5 Å, Fe₂O₄ at 3.0 Å", "on_the_relaxed_bare_face": "each element's outermost atom lies at a depth of 0.0 Å for O and 0.2 Å for Fe", "bare_work_function_eV": 5.16}, "film": {"formula": "Co", "space_group": "Fm-3m", "lattice_lengths_A": [3.502, 3.502, 3.502], "face": "(110)", "cells_in_the_ending": 1, "outer_planes_before_relaxing": "Co, Co at 1.2 Å, Co at 2.5 Å", "note": "The lattice lengths are the unstrained crystal's, and the bare levels the strained film's.", "bare_work_function_eV": 4.69}, "fit": "6 cells of Co(110) on 1 of Fe₃O₄(110), with [1-1-1] along [1-10], in 49.1 Å² and 116 atoms; the film is strained by −2.9% and −2.9% in the plane and +3.2% along its normal", "values": {"work_of_separation_J_per_m2": 2.44, "shortest_distance_across_A": 1.85, "contact_potential_eV": -0.48}, "standard_errors": {"work_of_separation_J_per_m2": 0.05, "contact_potential_eV": 0.35, "shortest_distance_across_A": 0.02}, "definitions": {"work_of_separation_J_per_m2": "The energy to part the interface into two relaxed slabs, with the film still strained.", "shortest_distance_across_A": "The shortest distance between an atom of the substrate and one of the film.", "contact_potential_eV": "The film's work function less the substrate's, on the bare faces that join.", "standard_errors": "Rough allowances for tied endings, a field in a slab, charge in r²SCAN's bands or a semimetal's gap on the k-mesh. They aren't statistical, and leave out the method's own error."}, "search": ["the learned potential PET-MAD, with D3's dispersion, relaxed 30 placings of 3 pairs of endings, and has a work of separation of 3.36 J/m² for this one", "Fe₃O₄ ends, before relaxing and in one cell of its face, in Fe₂O₄, Fe₄O₄ at 1.5 Å, Fe₂O₄ at 3.0 Å", "the potential has no spin, and was given V in place of Fe and Ni in place of Co", "in the search, magnetic Fe₃O₄ kept its bulk's structure throughout", "in the search, ferromagnetic Co kept its bulk's structure throughout"], "other_endings": ["in the same DFT with Fe₃O₄ ending in Fe₄O₄, Fe₂O₄ at 1.5 Å, Fe₄O₄ at 2.9 Å, which ranks 0.07 J/m² behind: contact potential +0.23 eV and work of separation 2.54 J/m², with a bare work function of 4.46 eV for Fe₃O₄ and Co–O nearest across (its joined cell's furthest atom, of Co, moved 0.26 Å)", "another pair of endings ties with the first, in this ranking or in the potential's alone, so its values could have come first"], "bonding": "shortest distance across 1.85 Å (Co–O, the film's atom first); contacts within 1.17 times their covalent radii and 0.7 Å of both atoms' shortest: Co–O 8.2 per nm² at 1.85–1.88 Å, Co–Fe 12.2 per nm² at 2.43–2.99 Å", "magnetism": ["bulk Fe₃O₄ is ferrimagnetic, with 3.8 µB on Fe (opposed) and 3.8 µB on Fe and 4.0 µB for each formula unit, which came lowest from 7 collinear starts in VASP's r²SCAN before it was relaxed, by 116 meV for each magnetic atom; longer and non-collinear orders weren't tried, and the real crystal's may differ", "in our DFT code's spheres, which differ from VASP's, its magnetic atoms nearest the interface have 3.2 µB on Fe, against 3.3 µB on Fe at the bare face; inside the slab they have 3.6 µB on Fe", "with spins started as in the bulk, the joined cell has 142.6 µB, and its parts 144.9"], "moments_of_the_structures_atoms_bohr_magnetons": [-3.19, -3.19, 3.3, 3.3, 0.05, 0.05, 0.05, 0.05, 0.08, 0.08, 3.77, 3.77, 0.16, 0.16, -3.53, -3.53, 3.66, 3.67, 0.08, 0.09, 0.08, 0.09, 0.08, 0.08, 3.63, 3.6, 0.07, 0.08, -3.53, -3.53, 3.59, 3.6, 0.07, 0.07, 0.07, 0.07, 0.09, 0.1, 3.64, 3.68, 0.07, 0.07, -3.47, -3.46, 3.7, 3.68, 0.08, 0.08, 0.07, 0.07, 0.25, 0.25, 3.18, 3.19, -0.02, -0.01, 2.07, 1.91, 1.94, 1.9, 1.91, 1.89, 1.93, 1.87, 1.97, 1.98, 2.07, 1.91, 1.94, 1.9, 1.92, 1.89, 1.93, 1.87, 1.94, 1.98, 2.07, 1.92, 1.94, 1.9, 1.92, 1.91, 1.93, 1.85, 1.94, 1.94, 2.07, 1.91, 1.94, 1.9, 1.91, 1.9, 1.93, 1.88, 1.97, 1.95, 2.07, 1.92, 1.94, 1.9, 1.91, 1.91, 1.92, 1.85, 1.92, 1.95, 2.07, 1.91, 1.93, 1.9, 1.91, 1.9, 1.9, 1.88, 1.93, 1.95], "structure": {"cell_A": [[5.89, 0.0, 0.0], [0.0, 8.33, 0.0], [0.0, 0.0, 38.4]], "symbols": "Fe Fe Fe Fe O O O O O O Fe Fe O O Fe Fe Fe Fe O O O O O O Fe Fe O O Fe Fe Fe Fe O O O O O O Fe Fe O O Fe Fe Fe Fe O O O O O O Fe Fe O O Co Co Co Co Co Co Co Co Co Co Co Co Co Co Co Co Co Co Co Co Co Co Co Co Co Co Co Co Co Co Co Co Co Co Co Co Co Co Co Co Co Co Co Co Co Co Co Co Co Co Co Co Co Co Co Co Co Co Co Co", "substrate_atoms": 56, "positions_from_the_learned_potential_A": [[2.95, 6.25, 7.46], [5.89, 4.17, 7.46], [1.47, 1.04, 7.46], [4.42, 1.04, 7.46], [4.36, 3.08, 7.46], [4.47, 7.33, 7.46], [1.53, 3.08, 7.46], [1.42, 7.33, 7.46], [2.95, 1.08, 8.88], [5.89, 1.0, 8.88], [0.0, 7.29, 8.94], [2.95, 3.12, 8.94], [2.95, 5.17, 8.99], [5.89, 5.25, 8.99], [5.89, 2.08, 10.41], [2.95, 0.0, 10.41], [4.42, 5.21, 10.41], [1.47, 5.21, 10.41], [1.42, 7.25, 10.41], [1.53, 3.16, 10.41], [4.47, 7.25, 10.41], [4.36, 3.16, 10.41], [0.0, 5.25, 11.83], [2.95, 5.17, 11.83], [2.95, 3.12, 11.88], [0.0, 7.29, 11.88], [5.89, 1.0, 11.94], [2.95, 1.08, 11.94], [2.95, 6.25, 13.36], [0.0, 4.17, 13.36], [1.47, 1.04, 13.36], [4.42, 1.04, 13.36], [4.36, 3.08, 13.36], [4.47, 7.33, 13.36], [1.53, 3.08, 13.36], [1.42, 7.33, 13.36], [2.95, 1.08, 14.77], [0.0, 1.0, 14.77], [0.0, 7.29, 14.83], [2.95, 3.12, 14.83], [2.95, 5.17, 14.88], [0.0, 5.25, 14.88], [0.0, 2.08, 16.3], [2.95, 0.0, 16.3], [4.42, 5.21, 16.3], [1.47, 5.21, 16.3], [1.42, 7.25, 16.3], [1.53, 3.16, 16.3], [4.47, 7.25, 16.3], [4.36, 3.16, 16.3], [0.0, 5.25, 17.72], [2.95, 5.17, 17.72], [2.95, 3.12, 17.77], [0.0, 7.29, 17.77], [0.0, 1.0, 17.83], [2.95, 1.08, 17.83], [3.44, 2.43, 30.94], [1.48, 3.13, 29.66], [3.44, 2.43, 28.38], [1.48, 3.13, 27.1], [3.44, 2.43, 25.82], [1.48, 3.13, 24.55], [3.44, 2.43, 23.27], [1.48, 3.13, 21.99], [3.44, 2.43, 20.71], [1.48, 3.13, 19.44], [3.44, 6.6, 30.94], [1.48, 7.29, 29.66], [3.44, 6.6, 28.38], [1.48, 7.29, 27.1], [3.44, 6.6, 25.82], [1.48, 7.29, 24.55], [3.44, 6.6, 23.27], [1.48, 7.29, 21.99], [3.44, 6.6, 20.71], [1.48, 7.29, 19.44], [5.4, 3.82, 30.94], [3.44, 4.52, 29.66], [5.4, 3.82, 28.38], [3.44, 4.52, 27.1], [5.4, 3.82, 25.82], [3.44, 4.52, 24.55], [5.4, 3.82, 23.27], [3.44, 4.52, 21.99], [5.4, 3.82, 20.71], [3.44, 4.52, 19.44], [5.4, 7.99, 30.94], [3.44, 0.35, 29.66], [5.4, 7.99, 28.38], [3.44, 0.35, 27.1], [5.4, 7.99, 25.82], [3.44, 0.35, 24.55], [5.4, 7.99, 23.27], [3.44, 0.35, 21.99], [5.4, 7.99, 20.71], [3.44, 0.35, 19.44], [1.48, 5.21, 30.94], [5.4, 5.9, 29.66], [1.48, 5.21, 28.38], [5.4, 5.9, 27.1], [1.48, 5.21, 25.82], [5.4, 5.9, 24.55], [1.48, 5.21, 23.27], [5.4, 5.9, 21.99], [1.48, 5.21, 20.71], [5.4, 5.9, 19.44], [1.48, 1.05, 30.94], [5.4, 1.74, 29.66], [1.48, 1.05, 28.38], [5.4, 1.74, 27.1], [1.48, 1.05, 25.82], [5.4, 1.74, 24.55], [1.48, 1.05, 23.27], [5.4, 1.74, 21.99], [1.48, 1.05, 20.71], [5.4, 1.74, 19.44]], "relaxed_positions_A": [[2.95, 6.25, 7.46], [5.89, 4.17, 7.46], [1.47, 1.04, 7.46], [4.42, 1.04, 7.46], [4.36, 3.08, 7.46], [4.47, 7.33, 7.46], [1.53, 3.08, 7.46], [1.42, 7.33, 7.46], [2.95, 1.08, 8.88], [5.89, 1.0, 8.88], [0.0, 7.29, 8.94], [2.95, 3.12, 8.94], [2.95, 5.17, 8.99], [5.89, 5.25, 8.99], [5.89, 2.08, 10.41], [2.95, 0.0, 10.41], [4.42, 5.21, 10.41], [1.47, 5.21, 10.41], [1.42, 7.25, 10.41], [1.53, 3.16, 10.41], [4.47, 7.25, 10.41], [4.36, 3.16, 10.41], [0.0, 5.25, 11.83], [2.95, 5.17, 11.83], [2.95, 3.12, 11.88], [0.0, 7.29, 11.88], [5.89, 1.0, 11.94], [2.95, 1.08, 11.94], [2.93, 6.19, 13.4], [-0.01, 4.16, 13.37], [1.48, 1.02, 13.34], [4.42, 0.99, 13.33], [4.35, 3.08, 13.35], [4.46, 7.28, 13.35], [1.53, 3.08, 13.35], [1.41, 7.29, 13.36], [2.95, 1.05, 14.75], [-0.0, 0.93, 14.72], [-0.01, 7.2, 14.84], [2.94, 3.08, 14.83], [2.93, 5.11, 14.93], [-0.01, 5.2, 14.92], [-0.01, 2.08, 16.21], [2.95, -0.11, 16.22], [4.4, 5.15, 16.4], [1.47, 5.15, 16.44], [1.41, 7.18, 16.3], [1.53, 3.12, 16.29], [4.47, 7.16, 16.28], [4.35, 3.14, 16.28], [-0.01, 5.42, 17.74], [2.94, 4.88, 17.75], [2.91, 2.81, 17.85], [0.03, 7.48, 17.82], [-0.07, 1.03, 17.7], [2.99, 0.94, 17.72], [3.43, 2.38, 30.98], [1.46, 3.07, 29.7], [3.43, 2.38, 28.42], [1.46, 3.07, 27.15], [3.43, 2.38, 25.87], [1.47, 3.07, 24.62], [3.44, 2.37, 23.33], [1.48, 3.07, 22.15], [3.47, 2.37, 20.71], [1.42, 3.05, 19.75], [3.43, 6.54, 30.98], [1.46, 7.24, 29.7], [3.43, 6.54, 28.42], [1.46, 7.24, 27.15], [3.43, 6.54, 25.87], [1.46, 7.24, 24.62], [3.43, 6.54, 23.34], [1.45, 7.24, 22.15], [3.46, 6.55, 20.8], [1.5, 7.25, 19.76], [5.39, 3.77, 30.98], [3.43, 4.46, 29.7], [5.39, 3.77, 28.42], [3.43, 4.46, 27.15], [5.39, 3.77, 25.87], [3.43, 4.46, 24.6], [5.39, 3.77, 23.34], [3.43, 4.46, 22.08], [5.35, 3.76, 20.8], [3.34, 4.51, 19.55], [5.39, 7.93, 30.98], [3.43, 0.29, 29.7], [5.39, 7.93, 28.42], [3.43, 0.29, 27.15], [5.39, 7.93, 25.87], [3.43, 0.29, 24.6], [5.38, 7.94, 23.33], [3.43, 0.3, 22.05], [5.35, 7.93, 20.72], [3.31, 0.38, 19.45], [1.46, 5.15, 30.98], [5.39, 5.85, 29.7], [1.46, 5.15, 28.42], [5.39, 5.85, 27.15], [1.46, 5.15, 25.87], [5.39, 5.85, 24.6], [1.46, 5.15, 23.36], [5.39, 5.85, 22.08], [1.46, 5.16, 20.88], [5.48, 5.79, 19.53], [1.46, 0.99, 30.98], [5.39, 1.68, 29.7], [1.46, 0.99, 28.42], [5.39, 1.68, 27.15], [1.46, 0.99, 25.87], [5.39, 1.68, 24.6], [1.46, 0.99, 23.36], [5.39, 1.68, 22.05], [1.46, 0.99, 20.87], [5.51, 1.6, 19.44]], "largest_force_eV_per_A": 0.063}, "run_times": ["structure search with the learned potential PET-MAD and D3 (116 atoms): 94 s on 16 vCPUs (AMD EPYC).", "r²SCAN+rVV10 relaxation of a slab in our DFT code, 7 runs (56 to 116 atoms): 256 to 4,336 s each on 16 vCPUs (AMD EPYC, Intel Xeon).", "r²SCAN+rVV10 single point of a slab in our DFT code, 2 runs (116 atoms): 506 to 1,245 s each on 60 vCPUs (AMD EPYC, Intel Xeon).", "r²SCAN+rVV10 single point of a slab in our DFT code, 3 runs (56 to 60 atoms): 211 to 284 s each on 16 vCPUs (AMD EPYC, Intel Xeon)."]}